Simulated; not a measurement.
{"formula": "CrO2", "space_group": "Pnma", "property": "vacancy", "of": {"defect": "O vacancy", "site": ["O", "4c", 0.4612, 0.25, 0.3043], "charge": 0}, "method": {"name": "r²SCAN+U (U = 1 eV on Cr) supercell, relaxed in a fixed cell", "program": "dft", "known_error": ""}, "notes": ["It is in a ferromagnetic supercell of 72 atoms that repeats every 9.3 Å.", "The crystal is a metal, so the vacancy's electrons weren't started on chosen atoms, where a U might hold them.", "With a U, the energy of elemental O has a shift that is fitted to measured formation enthalpies.", "In the compound the chemical potential of O is at most its element's, and wherever it is lower, the vacancy costs less by as much.", "An element's sites are numbered in the order in which the structure lists them.", "The remaining notes are on the crystal's structure and ground state.", "r²SCAN+U can choose the wrong magnetic order, or give one to a crystal that really has none."], "caution": "The crystal's structure or ground state is in some doubt; see the notes after the results.", "structure": {"cell": {"a": 9.192, "b": 2.928, "c": 4.641}, "sites": [["Cr", "4c", 0.1384, 0.25, -0.0121], ["O", "4c", 0.2786, 0.25, 0.6996], ["O", "4c", 0.4612, 0.25, 0.3043]], "relaxed_in": "r²SCAN+U (U = 1 eV on Cr)", "starting_structure": "a calculated one from the Materials Project"}, "values": {"formation_energy_with_its_atom_put_in_its_element_eV": 1.58, "the_same_with_no_atom_moved_eV": 2.92, "element_as": "O₂'s fitted energy", "change_of_net_moment_muB": 2.0}, "ground_state": {"method": "r²SCAN+U", "program": "dft", "energy_above_hull_meV_per_atom": 76, "magnetic_order": "ferromagnetic"}, "notes_on_the_results": {"notes": ["Of the sites that DFT relaxed, the cheapest is O2.", "Relaxing moves the nearest atoms: 3 Cr by 0.21 Å outwards.", "A learned potential (PET-OMat) gave DFT its first guesses, and found no other low minimum by pushing the atoms around this vacancy. Also relaxed: O1, 1.01 eV higher (its largest move is Cr's 0.48 Å). That comparison is only on the relaxation's coarser k-points.", "The remaining notes are on the crystal's structure and ground state.", "The crystal lies 76 meV per atom above another structure of this formula, one from the Materials Project in space group P4_2/mnm.", "The crystal comes out as a metal with its U, which suits insulators: a U favours moments, and an order of charges or orbitals that would open a gap can be missed."]}, "run_times": {"this_property": ["The learned potential PET-OMat, relaxations of a supercell with a vacancy (71 atoms, 2 defect positions): 42 s on 16 vCPUs (AMD EPYC).", "r²SCAN+U relaxation in a fixed cell, 4 runs (3×3×3 k-mesh, spin-polarised): from 2.2 min (71 atoms, 13 steps) to 5.3 min (71 atoms, 15 steps) on 16 vCPUs, summing to 13 min.", "r²SCAN+U single point, 4 runs (spin-polarised): from 35 s (12 atoms, 1,440 k-points) to 14 min (71 atoms, 240 k-points) on 16 vCPUs, summing to 17 min.", "r²SCAN+U single point (12 atoms, 162 k-points, spin-polarised): 24 s on 4 vCPUs (Intel Xeon).", "Together these used 8.2 vCPU-hours.", "Its runs, timed or not, include those on the perfect crystal, but not any shared ones behind its element's energy."]}}